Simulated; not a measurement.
{"step": "AlH3(N(CH3)3)* → AlH3* + N(CH3)3*", "covered_by": "Cl*, 6 in the cell, or 5.6 a nm²", "face": "RuAl(100)", "about": "Part of a network of reactions for the thermal atomic layer deposition of RuAl on itself. The slab was cut from the crystal at rev-vdW-DF2's lattice (a = 2.993 Å), and is 8.8 Å thick, with its lowest 57% of atoms held and Al outermost. In rev-vdW-DF2 it had the lowest surface energy of 8 endings of 5 low-index faces that aren't polar, each in its smallest cell, at chemical potentials midway between those of the film's equilibria with its two neighbouring solids. In rev-vdW-DF2's tests of this slab with Cl, CO and an adatom, a finer k-mesh than the energies' moved an energy of adsorption by up to 0.02 eV (0.9%), a wider cell (where the site was the same) by 0.02 eV (0.9%), and more held layers by 0.02 eV (1.2%), where the percentages are of those energies' mean size.", "method": "Plane-wave PAW DFT in our DFT code. rev-vdW-DF2 made the structures and vibrations, from starts that learned potentials proposed, and r²SCAN+rVV10, optB88-vdW and RPBE are single points on those structures. optB88-vdW is close kin to rev-vdW-DF2, so their agreement shows little. RPBE has no dispersion, so it binds large fragments too weakly, to the slab and to each other. A star marks what is adsorbed. Energies are electronic, with no zero-point energy unless they say so. PET-MAD ran with D3 dispersion. The slab is Al48Ru36, with its lowest 48 atoms held, in a cell of 1.07 nm² by 30 Å, with a dipole correction. Its k-mesh is 2×2 shifted for structures and 3×3 for energies, which are extrapolated from a Gaussian smearing of 0.2 eV. Each energy had a search for lower electronic states. rev-vdW-DF2's also tested for a magnet, and the other methods have spin only where it found one. In a bond or a structure the slab's atoms are marked (s) and the layer's (l), and z is from the slab's highest atom under the layer alone. Atoms count as bonded within 1.22 times the sum of their covalent radii plus 0.1 Å, and hollows of different stacking aren't told apart. Wavenumbers are with the slab held still, so by the reduced mass the stretch of a bond to one of its atoms is too low, by up to about half where that atom is much the lighter. The layer is held still too, so the stretch of a heavy atom's bond to one of its light atoms can be several times too low. The layer's copies are spectators, and whatever the equation names is added to them. Every structure has that same count, which stay whole on the slab but are arranged anew, and its energy is taken against the layer alone, as its own search arranged it, which needn't be the lowest way. What is added can squeeze the spectators into the rest of a small cell, which can cost more than on a wide face at this coverage. Only a metal atom that is added, bare or in a complex, may bond to spectators, and not if one of its ligands is their like. Any other bond to one counts as another species, and so as another step. Whether such a layer would form, or last at a process's temperature, isn't tested here. Each reactant and product is at its lowest found, in a cell of its own with the whole layer. But AlH3(N(CH3)3)* was sought by landing the free molecule, so a lower form may lie behind a barrier. A path may pass through such a form, and the values still count from the given one.", "the_layer_alone_in_rev-vdW-DF2": {"copies_by_their_bonds": {"Cl to 1 Al": 3, "Cl to 2 Al": 3}}, "search": "The learned potential PET-MAD began 36 scans and 80 guesses with the bonds half made, tried tops in 64 further arrangements of the spectators, and refined the lowest. DFT tried 3 of its lowest paths, and a lower one may exist. Moves between sites, of the spectators too, are taken to be faster than the step.", "known_errors": ["Against 15 barriers of small molecules on Ru, Rh, Ir and NiAl, derived from measurements (three are those of functionals that match molecular beams, one of them RPBE), the mean absolute error was 0.41 eV (46% of the mean size) in rev-vdW-DF2, 0.50 (55%) in r²SCAN+rVV10, 0.35 (39%) in optB88-vdW and 0.16 (18%) in RPBE. On average rev-vdW-DF2 put the 7 from the gas 0.56 eV (77%) too low, the 5 splittings on the surface 0.29 eV (31%) too low and the 3 recombinations 0.28 eV (22%) too high. In rev-vdW-DF2, 29 differences between them of over 0.2 eV (0.87 on average) were 58% off, and 86% had the right sign. So rev-vdW-DF2 missed our pass mark (0.2 eV and 25%, with differences under 50% off and 85% right in sign). RPBE met it. Trends between faces are barely tested. No measured case had a halogen, a precursor or a large ligand, or was on Mo or a silicide.", "In all 26 whole reactions that were checked against tabulated enthalpies (of metal halides, carbonyls and RuO₄), all four methods put the way from the gaseous precursor to the film too far uphill, by a mean 1.6 to 1.9 eV a molecule (47% to 57% of the mean size). Their spread doesn't show this error, and how it's shared among the steps is unknown.", "That check is of clean faces. Among spectators only two values were checked, water's binding among O on Ru and CO's barrier to burning among O on Rh (with 0.44 of a layer, against the measured 0.5), and the mean absolute error was 0.18 eV (20% of the mean size) in rev-vdW-DF2, 0.33 (37%) in r²SCAN+rVV10, 0.18 (21%) in optB88-vdW and 0.27 (30%) in RPBE. These are too few for a pass.", "A lower arrangement may exist. A fragment that is no step's reactant has seldom had such a start.", "Of 161 random states and tops on covered faces, a search twice as long from another seed found one lower by over 0.1 eV for 29 (18%), by 1.12 eV at most, and only a higher one for 25. It found one for 1 of the 2 that had none.", "In 14 random cases with no spin in the narrower cells, VASP's r²SCAN+rVV10 gave the saddles' heights over their two ends within 0.008 eV of this program's on average (1.0% of their mean size), and 0.04 eV at worst."], "outcome": "On the lowest proposed path DFT found no saddle, and its products relaxed straight back to the reactants. The path may rise further, so the barrier is a lower bound for it. The top is no stationary point: DFT relaxed it with its reacting coordinates held where PET-MAD's path was highest, and with springs on any other bond within the adsorbate that was about to part.", "top_above_the_reactants_eV": {"covered": {"rev-vdW-DF2": 1.33, "r²SCAN+rVV10": 1.47, "optB88-vdW": 1.4, "RPBE": 0.87, "range": "0.60 eV, 47% of their mean size (0.14 eV without RPBE)"}, "clean": {"rev-vdW-DF2": 0.75, "r²SCAN+rVV10": 0.89, "optB88-vdW": 0.74, "RPBE": 0.61}}, "top_above_the_free_molecule_eV": {"covered": {"rev-vdW-DF2": -1.84, "r²SCAN+rVV10": -2.07, "optB88-vdW": -1.82, "RPBE": -1.15, "range": "0.92 eV, 53% of their mean size (0.25 eV without RPBE)", "signs": "agree"}, "clean": {"rev-vdW-DF2": -1.35, "r²SCAN+rVV10": -1.44, "optB88-vdW": -1.33, "RPBE": -0.67}}, "entrance": "PET-MAD pressed the molecule through the layer onto the slab and lifted it off in several ways, and DFT relaxed only the highest point of the lowest one or two, with the height of its centre held and springs that keep its bonds from stretching far, which can raise it. A point whose layer then moved by over 0.8 Å is passed over, so the easiest way in may be lower. It lay 2.2 Å from the slab, and at -1.01 eV against the free molecule in rev-vdW-DF2. So no clear barrier over the gas was seen, but the potential may hide one further in. In rev-vdW-DF2 it takes 1.1 eV/Å to hold it there, so it's on a steep slope, and the top lies elsewhere. The layer moved by up to 0.4 Å in that relaxation, so a point further in may lie higher.", "rates": {"about": "By transition-state theory, at kT/h over the highest in free energy of the top and the two sides, with no tunnelling, diffusion or count of equivalent paths. Where two fragments meet, a constant is per site, and is to be multiplied by both coverages. The adsorbate's atoms vibrate harmonically on a rigid slab, with imaginary modes and those under 50 cm⁻¹ raised to that, which understates the entropy of what is loosely bound. They leave out the layer's own vibrations and the entropy of its arrangements. The products apart have no energy here, so no rise to them is counted.", "°C": [200, 300, 400], "forward": {"rev-vdW-DF2_zero_point_change_to_the_top_eV": -0.1, "rev-vdW-DF2_prefactor_over_the_top_at_300_°C_per_s": "9.9e+13", "log10_rate_constant_per_s": {"rev-vdW-DF2": [0.7, 3.1, 4.8], "r²SCAN+rVV10": [-0.7, 1.9, 3.8], "optB88-vdW": [0.0, 2.5, 4.3], "RPBE": [5.7, 7.2, 8.2], "range": [6.4, 5.3, 4.4], "range_without_RPBE": [1.4, 1.2, 1.0]}}, "from_the_gas": {"about": "Of an ideal gas that is trapped at every collision, and then either leaves or takes this step, on 15 sites a nm². It assumes a free way to where the path begins, which may be a ready hole in the layer, so the real chance may be orders of magnitude lower.", "collisions_per_site_and_s_at_10_Pa": [8600.0, 7800.0, 7200.0], "log10_chance_per_collision_if_the_way_in_is_free": {"rev-vdW-DF2": [0.0, 0.0, 0.0], "r²SCAN+rVV10": [0.0, 0.0, 0.0], "optB88-vdW": [0.0, 0.0, 0.0], "RPBE": [0.0, 0.0, 0.0], "range": [0.0, 0.0, 0.0], "range_without_RPBE": [0.0, 0.0, 0.0]}}}, "in_rev-vdW-DF2": {"apart": {"AlH3(N(CH3)3)*": "Al to 4 Al and 1 Ru; H to 1 Al (×3); Al to a spectator's Cl"}, "along_the_path": {"before": {"eV_against_the_top_on_the_structures_mesh": -1.23, "parting_Al1–N6_Å": 2.08, "bonded": "Al to 4 Al; H to 1 Al (×3); Al to a spectator's Cl"}, "top": {"eV_against_the_top_on_the_structures_mesh": 0.0, "parting_Al1–N6_Å": 3.79, "bonded": "Al to 4 Al and 1 Ru; H to 1 Al (×3); Al to a spectator's Cl"}}, "at_the_top": {"bonds_to_the_slab_Å": {"Al1–Al(s)": [2.6, 2.64, 2.65, 2.78], "Al1–Ru(s)": [2.71], "H15–Al(s)": [1.75], "H16–Al(s)": [1.78], "H17–Al(s)": [1.75]}, "own_bonds_Å": {"C2–N6": 1.46, "N6–C7": 1.45, "N6–C11": 1.46, "Al1–H15": 1.76, "Al1–H16": 1.72, "Al1–H17": 1.76}, "bader_charge_e": -0.18, "bader_charges_e": {"Al1": 2.17, "C2": 0.34, "N6": -0.98, "C7": 0.34, "C11": 0.34}, "work_function_eV": {"the_layer_alone": 5.76, "with_it": 5.03}, "wavenumbers_cm-1": "40i 34 46 49 56 68 222 251 265 267 277 321 342 414 419 629 740 806 815 1029 1033 1038 1083 1085 1106 1147 1257 1265 1265 1272 1286 1320 1392 1393 1398 1427 1428 1430 1434 1447 1458 1458 2820 2821 2832 2971 2973 2975 3019 3021 3022", "to_the_nearest_spectators_Å": ["Al1–Cl(l) 2.28", "H14–Cl(l) 3.04", "H14–Cl(l) 3.26"], "structure_Å": "Al1 0.00 0.00 1.34; C2 -0.83 1.75 5.32; H3 0.27 1.79 5.38; H4 -1.17 2.50 4.59; H5 -1.24 2.01 6.32; N6 -1.25 0.42 4.89; C7 -0.76 -0.62 5.77; H8 -1.17 -0.53 6.80; H9 -1.04 -1.61 5.38; H10 0.34 -0.57 5.83; C11 -2.69 0.34 4.70; H12 -3.25 0.49 5.65; H13 -2.96 -0.64 4.29; H14 -3.01 1.12 3.98; H15 -0.34 1.71 1.55; H16 -1.68 -0.32 1.52; H17 0.29 -1.72 1.53; Ru(s) 0.13 0.04 -1.38; Al(s) -0.35 2.18 -0.14; Al(s) 2.29 0.44 -0.17; Al(s) -2.06 -0.37 -0.21; Al(s) 0.56 -2.11 -0.15; Cl(l) 2.09 0.34 2.19; Cl(l) -3.09 3.55 2.16; Cl(l) -5.20 0.02 1.82"}}, "run_times": ["a search for a fragment's layers with the learned potential PET-MAD (104 atoms): 2,814 s on 16 vCPUs (AMD EPYC).", "anneals by molecular dynamics, and relaxations with a learned potential, and not DFT (90 atoms): 114 s on one shared H100.", "relaxations with a learned potential, and not DFT (90 atoms): 2 s on one shared H100.", "rev-vdW-DF2 relaxation of a slab in our DFT code, 5 runs (90 atoms): 58 to 66 s each on 16 vCPUs (AMD EPYC, Intel Xeon).", "rev-vdW-DF2 single point on a slab in our DFT code, with a search for lower electronic states, 4 runs (90 to 107 atoms): 48 to 628 s each on 16 vCPUs (AMD EPYC, Intel Xeon).", "a search for a fragment's poses with the learned potential PET-MAD (101 atoms): 1,274 s on 16 vCPUs (AMD EPYC).", "a search for a step's saddles with the learned potential PET-MAD, 2 runs (101 to 107 atoms): 1,861 to 2,422 s each on 16 vCPUs (AMD EPYC).", "a search for a fragment's poses among spectators with the learned potential PET-MAD (107 atoms): 1,486 s on 16 vCPUs (Intel Xeon).", "rev-vdW-DF2 search for a saddle and its ends in our DFT code, with the learned potential PET-MAD choosing the steps (107 atoms): 963 s on 16 vCPUs (AMD EPYC).", "r²SCAN+rVV10 single point on a slab in our DFT code, with a search for lower electronic states, 2 runs (90 to 107 atoms): 437 to 458 s each on 16 vCPUs (Intel Xeon).", "optB88-vdW single point on a slab in our DFT code, with a search for lower electronic states, 2 runs (90 to 107 atoms): 46 to 161 s each on 16 vCPUs (AMD EPYC, Intel Xeon).", "RPBE single point on a slab in our DFT code, with a search for lower electronic states, 2 runs (90 to 107 atoms): 31 to 89 s each on 16 vCPUs (AMD EPYC, Intel Xeon).", "rev-vdW-DF2 force constants of an adsorbate by finite differences in our DFT code, 3 runs (107 atoms): 673 to 1,006 s each on 16 vCPUs (AMD EPYC, Intel Xeon)."]}